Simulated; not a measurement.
{"formula": "Y3ScPd2", "space_group": "Immm", "property": "orbital make-up of the electronic states", "method": {"name": "r²SCAN, with Löwdin's projections of the states", "program": "our DFT code", "known_error": "In our tests on 61 crystals, our DFT code and VASP agreed within 0.05 eV on a centre and 1 point on a share nine times in ten, but another choice of orbitals often changes a share by 10 to 60% of itself, and typically moves a centre by 0.1 eV, or by 0.3 for an early metal's d and 0.7 for a metal's p."}, "notes": ["Our DFT code projects the states on free atoms' orbitals, made orthogonal by Löwdin's method, and our own script averages over energy, so counts and shares are approximate.", "A shell's centre is the mean energy of the middle 80% of its filled states, over all its element's atoms, and its marks are the means around their 10% and 90% points. Its count includes its share of the bonds, so a formally empty shell has one too.", "Energies are from the Fermi level, and states are counted down to −12 eV, or −17 for Y 4d and Sc 3d. A shell may have gaps between its marks, so its centre is a mean and needn't be a level. Weight in a distant band can pull a mark far out, and the centre too.", "Densities of states are of both spins, and are converged to about 5%, except beside narrow peaks and in dips. Those at the Fermi level are averaged over about 0.1 eV, so beside a steep edge they take in its tail.", "The rest of the states lies in shells that aren't named, such as most elements' outer s, or in no orbital, as between the atoms. Most metals' empty p shells aren't projected on, so their neighbours' counts and shares take in part of that weight.", "The d shells of Y and Sc are wide enough to take in part of the neighbours' states, so their weight in the filled states and at the Fermi level can be too high."], "caution": "The crystal's structure or ground state is in some doubt; see the notes after the results.", "structure": {"cell": {"a": 4.225, "b": 4.855, "c": 14.442}, "sites": [["Y", "2a", 0, 0, 0], ["Y", "4j", 0.5, 0, 0.1855], ["Sc", "2c", 0.5, 0.5, 0], ["Pd", "4j", 0.5, 0, 0.3764]], "relaxed_in": "r²SCAN", "starting_structure": "a calculated one from the Alexandria database"}, "values": {"filled_shells": {"Y 4d": {"electrons_per_atom": 2.0, "centre_eV": -1.61, "lower_mark_eV": -3.8, "upper_mark_eV": -0.1}, "Sc 3d": {"electrons_per_atom": 1.7, "centre_eV": -1.68, "lower_mark_eV": -3.9, "upper_mark_eV": -0.2}, "Pd 4d": {"electrons_per_atom": 9.3, "centre_eV": -3.55, "lower_mark_eV": -4.0, "upper_mark_eV": -3.0}}, "states_at_the_fermi_level_per_eV_per_atom": 1.25, "mean_states_per_eV_per_atom_in_ranges_from_the_fermi_level": {"−1.5 to 0 eV": 0.66, "−0.3 to 0 eV": 1.01, "0 to 0.3 eV": 1.17, "0 to 1.5 eV": 1.14}, "shares_at_the_fermi_level_percent": {"Y 4d": 57, "Sc 3d": 16, "Pd 4d": 4, "the rest": 22}, "states_at_the_fermi_level_per_eV_per_atom_of_its_element": {"Y 4d": 1.43, "Sc 3d": 1.22, "Pd 4d": 0.15}}, "ground_state": {"method": "r²SCAN", "program": "our DFT code", "energy_above_hull_meV_per_atom": 102, "magnetic_order": "none"}, "notes_on_the_results": {"notes": ["Within 1.5 eV of the Fermi level the density of states, per eV and atom and averaged over about 0.1 eV, is highest (1.36) at +1.40 eV. Within 1.5 eV of the Fermi level it is lowest (0.45) at −0.90 eV.", "The remaining notes are on the crystal's structure and ground state.", "Started from a learned potential's guess instead, DFT relaxes the crystal into another form, with space group Immm and 24.43 Å³ per atom, which is 20 meV per atom lower, and which the energy above the hull doesn't count."]}, "run_times": {"this_property": ["Our DFT code, r²SCAN single point with density of states (6 atoms, 9×9×9 k-mesh, 16×16×16 k-mesh for the density of states): 20 s on 16 vCPUs (AMD EPYC)."]}}